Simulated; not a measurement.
{"formula": "BaSrCaFeO6", "space_group": "F-43m", "property": "magnetic ordering temperature, exchange couplings and magnons", "method": {"name": "r²SCAN linear response, with a classical Monte Carlo", "program": "The DFT code and UppASD 6.0.2"}, "notes": ["The spins are turned slightly, with all the electrons free to relax, and the energy is mapped on E = −Σ J e·e over pairs of unit vectors, so a positive J favours parallel spins.", "The response leaves out the U with which the crystal was relaxed.", "The Curie–Weiss temperature is much rougher than an ordering temperature, and can have the wrong sign where couplings compete.", "A coupling's neighbours are the number of such pairs that an atom of its first site has, on average.", "The remaining notes are on the crystal's structure and ground state.", "r²SCAN+U can choose the wrong magnetic order, or give one to a crystal that really has none."], "caution": "Some of these results are doubtful; see the notes after them.", "structure": {"cell": {"a": 8.15}, "sites": [["Ba", "4a", 0, 0, 0], ["Sr", "4b", 0.5, 0.5, 0.5], ["Ca", "4c", 0.25, 0.25, 0.25], ["Fe", "4d", 0.75, 0.75, 0.75], ["O", "24g", 0.5243, 0.25, 0.25]], "relaxed_in": "r²SCAN+U (U = 2.5 eV on Fe)", "starting_structure": "a calculated one from the Materials Project"}, "values": {"curie_temperature_K": 156, "mean_field_temperature_K": 177, "curie_weiss_temperature_K": 177, "model_keeps_the_order": true, "magnon_bandwidth_meV": 27, "spin_wave_stiffness_meV_Å2": 207, "exchange_stiffness_pJ_per_m": 2.5, "mean_spins_with_what_they_induce_μB": {"Fe": 4.0}, "chief_couplings": [{"pair": "Fe–Fe", "distance_Å": 5.76, "neighbours": 12, "J_meV": 2.67}, {"pair": "Fe–Fe", "distance_Å": 8.15, "neighbours": 6, "J_meV": 0.91}, {"pair": "Fe–Fe", "distance_Å": 9.98, "neighbours": 24, "J_meV": 0.18}, {"pair": "Fe–Fe", "distance_Å": 11.53, "neighbours": 12, "J_meV": 0.2}]}, "ground_state": {"method": "r²SCAN+U", "program": "dft", "energy_above_hull_meV_per_atom": 98, "magnetic_order": "ferromagnetic"}, "notes_on_the_results": {"notes": ["An oxide or a halide without a gap is often a false metal, whose couplings can be far from the real crystal's.", "In this calculation it is a metal. The moment on O (0.25 μB) counts as induced, and not as a spin. Induced moments are by Hirshfeld's partitioning.", "All of one atom's couplings add up to: Fe +45.8 meV. The model fades them out between 12 and 24 Å, and each sum is of the faded ones, though the chief couplings are given whole.", "In the model this order is stable against every small turn, so no spiral, canting or other order lies lower.", "The magnons are from linear spin-wave theory without anisotropy. The higher magnons would be broadened by the electrons' spin flips.", "The response is on a k-mesh of 729 points, with a smearing of 0.1 eV.", "A metal's distant couplings converge slowly. In our test on 142 metals of up to 16 atoms, by the force theorem, a k-mesh 1.5 times as fine, with the couplings faded out by 36 Å, changed the mean-field temperature by a median 1%. It changed those stiffnesses and magnon speeds that we would give as values by a median 3%, and one in ten by over 14%, and it reversed the order's stability against small turns in 9 of the metals.", "The remaining notes are on the crystal's structure and ground state.", "The Fe ions lie on a symmetry axis and, by a rough count from the net moment, may have their d level partly filled. Uniform strains that split it led to no clearly lower state, but no run started from a Jahn–Teller distortion that alternates from ion to ion. So r²SCAN+U could have missed a gap that needs such a distortion, or an order of the orbitals or charges.", "The crystal comes out as a metal with its U, which suits insulators: a U favours moments, and an order of charges or orbitals that would open a gap can be missed."]}, "run_times": {"this_property": ["r²SCAN single point (10 atoms, 5×5×5 k-mesh, spin-polarised, light settings): 11 s on 4 vCPUs (AMD EPYC).", "r²SCAN single point with exchange couplings (10 atoms, 9×9×9 k-mesh, spin-polarised): 6.2 min on 4 vCPUs (Intel Xeon).", "UppASD, classical Heisenberg Monte Carlo temperature scan with the model's ground state and spin waves (1 spin and 214 couplings per cell, supercells of some thousands of spins): 3.1 min on 2 vCPUs (AMD EPYC).", "Together these used 32 vCPU-minutes."]}}